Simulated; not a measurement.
{"formula": "CaAl4Te7", "space_group": "Pmn2_1", "property": "lattice thermal conductivity", "of": {"temperature_K": 600}, "method": {"name": "the phonons' Boltzmann equation with three-phonon, four-phonon and isotope scattering, and wave-like tunnelling between branches, on forces from r²SCAN+rVV10", "program": "The DFT code, phono3py 4.13 and FourPhonon 1.3, with our own scripts for the force constants", "known_error": "In our test of r²SCAN near 300 K on 44 crystals that are bonded in three dimensions, it lay typically 13% above single crystals' measured values and 50% above polycrystals', and one in ten was off by a factor of 2."}, "notes": ["The crystal is taken as perfectly ordered, and any mixing of its elements on one kind of site, as in a solid solution, would usually lower the conductivity, and greatly if their masses differ widely.", "The conductivity is a mean over directions, for the perfect lattice as it is at 0 K, whether or not that survives to this temperature.", "The force constants were fitted to the forces in 70 randomly displaced supercells, with Born charges found by perturbation theory with r²SCAN.", "The strongest bonds set the cubic forces' share, which says little of a loosely held atom.", "The carriers' medians are weighted by the heat that each mode carries, and that of the free path needn't be the product of the other two. These medians follow whichever modes still carry the heat, so more scattering can raise them.", "Branches are counted from the lowest at each wavevector.", "The phonons' mesh has 243 wavevectors, and a listed mode's share of the heat is that of all its equivalent wavevectors together. The modes nearest Γ also stand for the longer waves that the mesh misses, so their shares, and those of the lowest frequencies, depend on the mesh.", "Tunnelling between branches is in the conductivity, and is left out of the shares of the heat and of the medians.", "An element's sites are numbered in the order in which the structure lists them.", "Wavevectors q are in the reciprocal axes of the conventional cell.", "The values leave out spin–orbit coupling.", "The remaining notes are on the crystal's structure and ground state.", "The gap in r²SCAN+rVV10 is typically 20 to 30% too narrow, by our tests.", "With spin–orbit coupling a gap in r²SCAN+rVV10 is usually too narrow, so it needn't be nearer the real one than the gap without."], "caution": "The crystal's structure or ground state is in some doubt; see the notes after the results.", "values": {"conductivity_W_per_m_K": 0.81, "conductivity_by_axis_W_per_m_K": {"a": 0.59, "b": 0.91, "c": 0.94}, "isotopically_pure_conductivity_W_per_m_K": 0.82, "conductivity_in_100_nm_grains_W_per_m_K": 0.65, "conductivity_by_axis_within_one_100_nm_grain_W_per_m_K": {"a": 0.49, "b": 0.72, "c": 0.74}, "frequency_below_which_heat_is_carried_in_100_nm_grains_cm-1": {"50%": 31, "90%": 90}, "percent_of_heat_by_the_lowest_three_branches_in_100_nm_grains": 54, "lattice_thermal_diffusivity_mm2_per_s": 0.69, "isochoric_heat_capacity_MJ_per_m3_K": 1.18, "heat_carriers": {"median_free_path_nm": 18, "median_speed_km_per_s": 1.5, "median_lifetime_ps": 11, "percent_of_heat_capacity_that_carries_half_the_heat": 0.83}, "frequency_below_which_heat_is_carried_cm-1": {"50%": 25, "90%": 83}, "percent_of_heat_by_frequency_cm-1": {"0 to 20": 39, "20 to 40": 36, "40 to 60": 10, "60 to 80": 5, "80 to 100": 6, "100 to 120": 0, "over 120": 5}, "percent_of_heat_by_branch": {"1": 23, "2": 23, "3": 17, "4": 7, "5": 6, "6": 3, "7 to 72": 22}, "modes_that_carry_the_most_heat": [{"branch": 3, "at": "q = (0, 0, 1/9)", "equivalent_wavevectors": 2, "frequency_cm-1": 17, "speed_km_per_s": 3.1, "lifetime_ps": 39, "percent_of_heat": 3.8}, {"branch": 3, "at": "q = (0, 1/9, 0)", "equivalent_wavevectors": 2, "frequency_cm-1": 17, "speed_km_per_s": 3.1, "lifetime_ps": 33, "percent_of_heat": 3.2}, {"branch": 3, "at": "q = (0, 1/9, 1/9)", "equivalent_wavevectors": 4, "frequency_cm-1": 20, "speed_km_per_s": 2.5, "lifetime_ps": 25, "percent_of_heat": 3.0}, {"branch": 2, "at": "q = (0, 1/9, 1/9)", "equivalent_wavevectors": 4, "frequency_cm-1": 17, "speed_km_per_s": 2.1, "lifetime_ps": 34, "percent_of_heat": 2.9}, {"branch": 1, "at": "q = (1/3, 1/9, 1/9)", "equivalent_wavevectors": 8, "frequency_cm-1": 16, "speed_km_per_s": 1.5, "lifetime_ps": 33, "percent_of_heat": 2.8}, {"branch": 2, "at": "q = (1/3, 0, 1/9)", "equivalent_wavevectors": 4, "frequency_cm-1": 15, "speed_km_per_s": 1.6, "lifetime_ps": 36, "percent_of_heat": 2.0}, {"branch": 2, "at": "q = (1/3, 1/9, 0)", "equivalent_wavevectors": 4, "frequency_cm-1": 15, "speed_km_per_s": 1.6, "lifetime_ps": 36, "percent_of_heat": 2.0}, {"branch": 2, "at": "q = (1/3, 0, 0)", "equivalent_wavevectors": 2, "frequency_cm-1": 12, "speed_km_per_s": 1.7, "lifetime_ps": 46, "percent_of_heat": 1.8}], "heat_capacity_weighted_anharmonic_linewidth_percent_of_frequency": 3.5, "that_linewidth_without_four_phonon_scattering_percent": 2.1, "cubic_forces_at_classical_thermal_displacements_percent_of_harmonic": 27, "four_phonon_percent_of_heat_carrying_phonons_scattering": 15, "tunnelling_percent_of_conductivity": 18}, "structure": {"cell": {"a": 17.007, "b": 7.029, "c": 6.906}, "sites": [["Ca", "2a", 0, 0.0642, 0], ["Al", "4b", 0.1212, 0.6464, 0.1997], ["Al", "4b", 0.2494, 0.8417, 0.7089], ["Te", "2a", 0, 0.8105, 0.3619], ["Te", "4b", 0.1133, 0.7179, 0.8295], ["Te", "4b", 0.1146, 0.2921, 0.3098], ["Te", "4b", 0.2451, 0.2023, 0.8231]], "relaxed_in": "r²SCAN+rVV10", "starting_structure": "a calculated one from the Alexandria database"}, "ground_state": {"method": "r²SCAN+rVV10", "program": "dft", "energy_above_hull_meV_per_atom": 59, "magnetic_order": "none"}, "notes_on_the_results": {"notes": ["The conductivity would be 15% higher without four-phonon scattering, and 1% lower in the relaxation-time approximation.", "Our own correction for the longest sound waves, which phono3py's mesh samples poorly, gives 11% of the conductivity.", "The grains' walls are taken to scatter every phonon. The conductivity in grains includes 0.14 W/(m K) of tunnelling, which was calculated again with the walls' scattering added to the modes' widths. The values by axis within one grain include tunnelling.", "Tunnelling isn't calculated again for the mean values without four-phonon scattering and with one isotope of each element, but is held at 0.14 W/(m K).", "By the fitted force constants, the lowest optical mode at Γ is 29 cm⁻¹, moving the atoms mostly along c, with 88% of its kinetic energy on Te (36% on Te3 and 29% on Te4) and 10% on Al; and the lowest mode of the waves that double the cell, at q = (1/2, 0, 0), is 15 cm⁻¹, with 86% of its kinetic energy on Te (26% on Te2 and 26% on Te3). Under 40 cm⁻¹ the fit can be off by tens of cm⁻¹, and can hide a weak instability. A mode can be low because its atoms are heavy, so these shares needn't show which atom is held most loosely.", "A separate calculation of its harmonic spectrum, by frozen waves, found no imaginary mode at its own wavevectors.", "The remaining notes are on the crystal's structure and ground state.", "The ground state's band edges weren't searched for again with spin–orbit coupling, so its gap with that may be too wide."]}, "run_times": {"this_property": ["Drawing of randomly displaced supercells: 2 s on 4 vCPUs (AMD EPYC).", "r²SCAN+rVV10 single point, 74 runs: from 14 s (72 atoms, 4 k-points) to 98 s (120 atoms, 8 k-points) on 16 vCPUs (Intel Xeon), summing to 47 min.", "r²SCAN DFPT permittivity and Born charges with their ground state (24 atoms, 18 k-points, 50-point k-mesh for the density and further k-points of its own for the field's response): 2.5 min on 16 vCPUs (Intel Xeon).", "phono3py and FourPhonon, phonon Boltzmann transport with three-phonon scattering and randomly sampled four-phonon processes, after a fit of force constants to given forces (24 atoms, 243 three-phonon q-points): 8.2 min on 16 vCPUs (AMD EPYC).", "Together these used 15 vCPU-hours."]}}